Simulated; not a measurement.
{"formula": "HfMoAl", "space_group": "Imma", "property": "electric field gradients and quadrupole couplings", "method": {"name": "r²SCAN", "program": "dft", "known_error": "In our tests on 74 crystals, 83 quadrupole couplings of various elements lay typically 10% from the measured ones, and within 25% four times in five, though small ones can be far off."}, "notes": ["The gradients are for atoms at rest. Vzz is the tensor's principal value of largest size. A coupling is the size of eQVzz/h, for the isotope's tabulated quadrupole moment Q (Stone, IAEA, INDC(NDS)-0833, 2021).", "Spin–orbit coupling is left out, which can move the gradients at and beside Hf. In our tests it moved some heavy elements' by next to nothing, and Bi's in Bi₂Se₃ by over half."], "caution": "Some of these results are doubtful; see the notes after them.", "values": {"sites": {"Hf": {"Vzz_1e21_V_per_m2": -8.19, "asymmetry": 0.3, "isotope": "177Hf", "quadrupole_coupling_size_MHz": 667, "highest_NQR_line_MHz": 142}, "Mo": {"Vzz_1e21_V_per_m2": 3.46, "asymmetry": 0.14, "isotope": "95Mo", "quadrupole_coupling_size_MHz": 1.84, "highest_NQR_line_MHz": 0.55}, "Al": {"Vzz_1e21_V_per_m2": 3.22, "asymmetry": 0.95, "Vzz_axis": "at 33° to its shortest bond (to Al)", "isotope": "27Al", "quadrupole_coupling_size_MHz": 11.4, "highest_NQR_line_MHz": 3.05}}}, "structure": {"cell": {"a": 5.263, "b": 5.297, "c": 7.54}, "sites": [["Hf", "4e", 0, 0.25, 0.6196], ["Mo", "4c", 0.25, 0.25, 0.25], ["Al", "4a", 0, 0, 0]], "relaxed_in": "r²SCAN", "starting_structure": "a calculated one from the Open Quantum Materials Database"}, "ground_state": {"method": "r²SCAN", "program": "dft", "energy_above_hull_meV_per_atom": 13, "magnetic_order": "none"}, "notes_on_the_results": {"notes": ["By Löwdin's projections, Al's p orbital along the axis of Vzz holds 0.71 electrons, and the two across it 0.88 each on average. These counts move charge from anions to cations, so they compare only between sites with like neighbours, and to about 0.03 electron. In our tests an imbalance of under 0.2 electron followed the gradient poorly.", "At Hf and Mo, a coarser mesh of k-points may change the gradient by up to a quarter, or by 0.04 × 10²¹ V/m² where it is small.", "Where the asymmetry is near 1, Vzz's sign and axis say little."]}, "run_times": {"this_property": ["r²SCAN single point with electric field gradients (6 atoms, 3,840 k-points): 17 s on 16 vCPUs (AMD EPYC).", "r²SCAN single point with electric field gradients (6 atoms, 12×12×12 k-mesh): 25 s on 4 vCPUs (AMD EPYC).", "r²SCAN single point (6 atoms, 10×10×10 k-mesh): 18 s on 4 vCPUs (AMD EPYC).", "Together these used 7.4 vCPU-minutes."]}}